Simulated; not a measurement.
{"formula": "Hg3CdSe4", "space_group": "Pmn2_1", "property": "band gap", "method": {"name": "HSE06, without phonons or spin–orbit coupling, but for the values that name the coupling", "program": "dft"}, "notes": ["The change that spin–orbit coupling makes to the gap is from HSE06 made self-consistent with it.", "The gap with the coupling is the one to compare with measurement.", "In our tests on 16 gaps under 4 eV, HSE06 with the coupling was 0.2 eV narrower than measured on average, and it can be 1 eV narrower in an ionic crystal."], "caution": "Some of these results are doubtful; see the notes after them.", "values": {"band_gap_eV": 0.29, "gap_type": "direct", "valence_top_at": "Γ", "conduction_bottom_at": "Γ", "least_direct_gap_eV": 0.29, "band_gap_with_spin_orbit_eV": 0.17, "least_direct_gap_with_spin_orbit_eV": 0.17}, "structure": {"cell": {"a": 8.668, "b": 7.508, "c": 7.099}, "sites": [["Hg", "2a", 0, 0.1659, 0], ["Hg", "4b", 0.2498, 0.333, 0.4986], ["Cd", "2a", 0, 0.8332, 0.5004], ["Se", "2a", 0, 0.1648, 0.6243], ["Se", "2a", 0, 0.8325, 0.1273], ["Se", "4b", 0.249, 0.6671, 0.6234]], "relaxed_in": "r²SCAN+rVV10", "starting_structure": "a calculated one from the Alexandria database"}, "ground_state": {"method": "r²SCAN+rVV10", "program": "dft", "energy_above_hull_meV_per_atom": 25, "band_gap_eV": 0.0, "band_gap_with_spin_orbit_eV": 0.0, "magnetic_order": "none"}, "notes_on_the_results": {"notes": ["In so narrow a gap the coupling may have inverted the bands, which this calculation doesn't check.", "The remaining notes are on the crystal's structure and ground state.", "The ground state's bands, in r²SCAN+rVV10, touch or overlap only slightly, and that functional can close a real gap."], "on_the_method": {"known_error": "In our tests on 27 semiconductors to which it gave under 1 eV, HSE06 missed the measured gap by 0.2 eV on average."}}, "run_times": {"this_property": ["HSE06 single point with band energies, 3 runs (16 atoms, 36 k-points): from 45 s (bands at 2 k-points) to 1.8 min (bands at 5 k-points) on 32 vCPUs (AMD EPYC), summing to 3.6 min.", "HSE06 single point with band energies, 7 runs (16 atoms): from 36 s (8 k-points, bands at 1 k-point) to 2.0 min (3×3×3 k-mesh, bands at 7 k-points) on 16 vCPUs (AMD EPYC), summing to 9.7 min.", "HSE06+SOC single point (16 atoms, 3×3×3 k-mesh): 4.8 min on 32 vCPUs (AMD EPYC).", "HSE06+SOC single point with band energies, 3 runs (16 atoms, 3×3×3 k-mesh, bands at 7 k-points): 53 to 59 min each on 8 vCPUs (AMD EPYC), summing to 2.8 h.", "Together these used 29 vCPU-hours."]}}